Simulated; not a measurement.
{"material": "amorphous Ni₅₀Ta₃₀B₂₀", "nominal_atomic_percent": {"B": 20.0, "Ni": 50.0, "Ta": 30.0}, "how_its_cells_were_made": "The learned potential PET-MAD-S 1.6 cooled 6 melts of about 100 atoms (starting temperature 4100 to 4400 K) at 110 to 120 K/ps, with its pressure corrected to DFT's, to 45% of their starting temperature, and then to 300 K in a few ps. VASP, in r²SCAN at one k-point, without spin, then relaxed each glass's atoms and volume at 0 K. So fast a quench leaves more disorder than a real glass has, and the composition may really crystallise or unmix.", "cell": "Number 2 of 6. One cell's values scatter about the glass's.", "atoms_in_the_cell": {"B": 20, "Ni": 50, "Ta": 30}, "structure": {"method": "A learned potential's quench, relaxed in r²SCAN by VASP.", "cubic_cell_side_angstrom": 10.557, "positions_angstrom": {"B": [[9.37, 6.65, 8.43], [2.23, 1.18, 0.08], [1.5, 5.68, 10.03], [10.28, 7.72, 2.16], [6.18, 0.7, 4.63], [9.43, 2.85, 9.05], [1.12, 10.26, 3.8], [7.95, 10.52, 2.17], [5.04, 1.31, 8.12], [6.72, 7.2, 3.37], [2.43, 7.44, 7.19], [5.57, 3.77, 3.62], [7.87, 10.13, 8.08], [3.86, 6.44, 2.24], [8.38, 3.12, 5.32], [9.87, 2.73, 2.28], [8.44, 5.41, 1.0], [4.4, 4.74, 9.21], [0.1, 0.72, 4.85], [5.47, 7.76, 10.06]], "Ni": [[3.84, 6.6, 5.98], [3.71, 5.88, 0.26], [9.49, 9.33, 1.42], [3.35, 1.6, 1.74], [10.34, 9.99, 6.35], [0.78, 2.1, 9.36], [1.7, 5.64, 1.5], [5.73, 3.64, 10.12], [7.02, 8.73, 1.94], [5.77, 5.96, 9.68], [9.55, 0.67, 8.47], [5.01, 5.86, 3.87], [8.18, 8.91, 6.36], [2.98, 10.04, 2.99], [4.55, 1.58, 10.18], [1.39, 3.81, 5.23], [8.1, 9.78, 10.11], [2.93, 5.68, 8.29], [4.83, 7.48, 7.99], [5.5, 2.76, 1.71], [8.17, 5.98, 6.9], [4.45, 3.14, 8.05], [8.46, 3.41, 7.28], [9.98, 2.63, 4.31], [3.63, 9.13, 6.88], [1.57, 5.88, 6.15], [4.38, 8.1, 3.56], [4.61, 8.11, 1.19], [7.86, 3.33, 0.79], [8.93, 4.43, 2.76], [1.44, 9.18, 7.66], [2.21, 3.26, 7.48], [1.11, 0.02, 1.72], [1.13, 2.31, 1.33], [0.92, 7.15, 8.69], [6.99, 9.48, 4.21], [8.36, 7.18, 4.76], [0.86, 3.96, 2.95], [1.96, 0.21, 5.83], [9.74, 0.75, 2.96], [9.75, 4.71, 5.59], [2.58, 6.07, 3.84], [3.83, 1.58, 6.25], [8.5, 6.81, 2.43], [4.66, 1.97, 3.89], [7.37, 7.21, 0.31], [4.4, 10.21, 4.83], [6.86, 1.07, 0.72], [3.23, 10.07, 0.46], [9.6, 8.77, 8.42]], "Ta": [[10.37, 4.2, 0.43], [2.06, 1.83, 3.91], [0.19, 2.14, 6.79], [5.88, 10.26, 6.82], [7.18, 1.8, 8.82], [6.19, 2.6, 5.96], [0.69, 9.83, 9.98], [9.38, 1.29, 0.47], [10.29, 7.4, 6.42], [7.24, 7.8, 8.45], [3.82, 4.1, 5.47], [6.2, 5.29, 1.7], [8.35, 0.81, 5.83], [1.97, 8.08, 1.94], [3.45, 4.05, 2.46], [9.8, 9.01, 3.98], [5.57, 9.94, 9.62], [0.12, 6.19, 3.75], [6.03, 7.61, 5.64], [0.22, 4.74, 8.18], [7.23, 5.0, 4.64], [2.83, 0.63, 8.4], [5.8, 5.16, 7.29], [9.96, 6.98, 0.07], [8.02, 4.9, 9.32], [3.07, 8.05, 9.57], [2.68, 3.54, 10.14], [5.37, 10.52, 2.34], [2.1, 8.4, 4.93], [7.47, 2.19, 3.21]]}}, "density": {"method": "The volume that VASP's r²SCAN gave after the learned potential's quench.", "known_error": "Against 31 measured amorphous metals it was 3% high on average, and its root-mean-square error in a change was 9%.", "g_per_cm3": 12.1}, "resistivity": {"method": "Calculated by the Kubo–Greenwood formula, in r²SCAN without spin, by our plane-wave PAW DFT code, at 500 eV on a shifted 3×3×3 mesh. The formula's delta function is broadened to a half-width of 0.1 eV at 1/e of its height. The conductivity is averaged over the axes. The structure is VASP's relaxed one, with no thermal motion, so the temperature enters only by the Fermi function. Spin–orbit coupling, localisation beyond the cell, and a real sample's impurities, voids and surfaces are left out.", "known_error": "It narrowly missed our bar on 93 measured amorphous metals with under 40% of Mn, Fe and Co. It was about 10% low on average, and the root-mean-square error of the logarithm was 26% (32% among films), against 53% for one constant. By a split made afterwards, the 71 that are based on transition metals give 21% against 28%, with 83% of clearly different pairs in the right order, where our bar is 85%. All ten that measure over 300 µΩ cm came out at 0.4 to 0.7 of that. Only one of the 93 held nitrogen, and none was a boride or phosphide of an early transition metal.", "cautions": ["Some of these results are doubtful; see the notes after them."], "at_300_k_microohm_cm": 190.0, "at_other_broadenings_microohm_cm": {"0.05 eV": 212.0, "0.2 eV": 182.0, "0.4 eV": 176.0}, "notes_on_the_results": {"cautions": ["In this cell, the program found no broadening at which the conductivity is level at 300 K.", "Among the checked alloys that were calculated at 100 to 200 µΩ cm, one constant did as well as this method (22%), so a small difference from another such alloy may not be real."]}}, "density_of_states": {"method": "Our sums over the same levels, in r²SCAN without spin, by our plane-wave PAW DFT code, each broadened by exp(−x²/s²) with s = 0.15 eV, and counting both spins.", "known_error": "It wasn't checked against measurements. A measured Sommerfeld coefficient is larger than the bare one, by the electrons' coupling to vibrations and spins.", "at_the_fermi_level_per_ev_and_atom": 0.62}, "run_times": ["r²SCAN ground state and Kubo–Greenwood sums in our DFT code (100 atoms): 199 s on 16 vCPUs (AMD EPYC)."]}